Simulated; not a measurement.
{"step": "MoO2F2* → MoO2F* + F*", "covered_by": "H*, 12 in the cell, or 10.7 a nm²", "face": "Mo(110)", "about": "Part of a network of reactions for the thermal atomic layer deposition of Mo on itself. The slab was cut from the crystal at rev-vdW-DF2's lattice (a = 3.149 Å), and is 6.7 Å thick, with its lowest 50% of atoms held. In rev-vdW-DF2's tests of this slab with Cl, CO and an adatom, a finer k-mesh than the energies' moved an energy of adsorption by up to 0.03 eV (1.5%), a wider cell (where the site was the same) by 0.02 eV (0.8%), and more held layers by 0.02 eV (0.9%), where the percentages are of those energies' mean size. ", "method": "Plane-wave PAW DFT in our DFT code. rev-vdW-DF2 made the structures and vibrations, from starts that learned potentials proposed, and r²SCAN+rVV10, optB88-vdW and RPBE are single points on those structures. optB88-vdW is close kin to rev-vdW-DF2, so their agreement shows little. RPBE has no dispersion, so it binds large fragments too weakly, to the slab and to each other. A star marks what is adsorbed. Energies are electronic, with no zero-point energy unless they say so. PET-MAD ran with D3 dispersion. The slab is Mo64, with its lowest 32 atoms held, in a cell of 1.12 nm² by 22.5 Å, with a dipole correction. Its k-mesh is 2×2 shifted for structures and 3×3 for energies, which are extrapolated from a Gaussian smearing of 0.2 eV. Each energy had a search for lower electronic states. rev-vdW-DF2's also tested for a magnet, and the other methods have spin only where it found one. In a bond or a structure the slab's atoms are marked (s) and the layer's (l), and z is from the slab's highest atom under the layer alone. Atoms count as bonded within 1.22 times the sum of their covalent radii plus 0.1 Å, and hollows of different stacking aren't told apart. Wavenumbers are with the slab held still, so by the reduced mass the stretch of a bond to one of its atoms is too low, by up to about half where that atom is much the lighter. The layer is held still too, so the stretch of a heavy atom's bond to one of its light atoms can be several times too low. The layer's copies are spectators, and whatever the equation names is added to them. Every structure has that same count, which stay whole on the slab but are arranged anew, and its energy is taken against the layer alone, as its own search arranged it, which needn't be the lowest way. What is added can squeeze the spectators into the rest of a small cell, which can cost more than on a wide face at this coverage. Only a metal atom that is added, bare or in a complex, may bond to spectators, and not if one of its ligands is their like. Any other bond to one counts as another species, and so as another step. Whether such a layer would form, or last at a process's temperature, isn't tested here. Each reactant and product is at its lowest found, in a cell of its own with the whole layer. But MoO2F2* was sought by landing the free molecule, so a lower form may lie behind a barrier. A path may pass through such a form, and the values still count from the given one.", "the_layer_alone_in_rev-vdW-DF2": {"copies_by_their_bonds": {"H to 3 Mo": 12}}, "search": "The learned potential PET-MAD began 18 scans and 40 guesses with the bonds half made, tried tops in 64 further arrangements of the spectators, and refined the lowest. DFT tried 2 of its lowest paths, and a lower one may exist. Moves between sites, of the spectators too, are taken to be faster than the step.", "known_errors": ["Against 15 barriers of small molecules on Ru, Rh, Ir and NiAl, derived from measurements (three are those of functionals that match molecular beams, one of them RPBE), the mean absolute error was 0.41 eV (46% of the mean size) in rev-vdW-DF2, 0.50 (55%) in r²SCAN+rVV10, 0.35 (39%) in optB88-vdW and 0.16 (18%) in RPBE. On average rev-vdW-DF2 put the 7 from the gas 0.56 eV (77%) too low, the 5 splittings on the surface 0.29 eV (31%) too low and the 3 recombinations 0.28 eV (22%) too high. In rev-vdW-DF2, 29 differences between them of over 0.2 eV (0.87 on average) were 58% off, and 86% had the right sign. So rev-vdW-DF2 missed our pass mark (0.2 eV and 25%, with differences under 50% off and 85% right in sign). RPBE met it. Trends between faces are barely tested. No measured case had a halogen, a precursor or a large ligand, or was on Mo or a silicide.", "In all 26 whole reactions that were checked against tabulated enthalpies (of metal halides, carbonyls and RuO₄), all four methods put the way from the gaseous precursor to the film too far uphill, by a mean 1.6 to 1.9 eV a molecule (47% to 57% of the mean size). Their spread doesn't show this error, and how it's shared among the steps is unknown.", "That check is of clean faces. Among spectators only two values were checked, water's binding among O on Ru and CO's barrier to burning among O on Rh (with 0.44 of a layer, against the measured 0.5), and the mean absolute error was 0.18 eV (20% of the mean size) in rev-vdW-DF2, 0.33 (37%) in r²SCAN+rVV10, 0.18 (21%) in optB88-vdW and 0.27 (30%) in RPBE. These are too few for a pass.", "A lower arrangement may exist. A fragment that is no step's reactant has seldom had such a start.", "Of 161 random states and tops on covered faces, a search twice as long from another seed found one lower by over 0.1 eV for 29 (18%), by 1.12 eV at most, and only a higher one for 25. It found one for 1 of the 2 that had none.", "In 14 random cases with no spin in the narrower cells, VASP's r²SCAN+rVV10 gave the saddles' heights over their two ends within 0.008 eV of this program's on average (1.0% of their mean size), and 0.04 eV at worst."], "outcome": "The top is a saddle that was converged on DFT's forces, with a negative curvature along its mode. DFT relaxations from its two sides gave the structures before and after it. Those could stop at 0.05 eV/Å, so either may be a shelf and no true minimum.", "top_above_the_reactants_eV": {"covered": {"rev-vdW-DF2": 0.44, "r²SCAN+rVV10": 0.35, "optB88-vdW": 0.4, "RPBE": 0.52, "range": "0.17 eV, 40% of their mean size (0.09 eV without RPBE)"}, "clean": {"rev-vdW-DF2": 0.45, "r²SCAN+rVV10": 0.43, "optB88-vdW": 0.42, "RPBE": 0.48}}, "top_above_the_free_molecule_eV": {"covered": {"rev-vdW-DF2": -3.13, "r²SCAN+rVV10": -3.68, "optB88-vdW": -3.15, "RPBE": -1.4, "range": "2.28 eV, 80% of their mean size (0.55 eV without RPBE)", "signs": "agree"}, "clean": {"rev-vdW-DF2": -3.6, "r²SCAN+rVV10": -4.11, "optB88-vdW": -3.66, "RPBE": -2.03}}, "rise_of_the_top_from_the_clean_face_eV": {"rev-vdW-DF2": 0.47, "r²SCAN+rVV10": 0.43, "optB88-vdW": 0.51, "RPBE": 0.62, "range": "0.19 eV, 37% of their mean size (0.08 eV without RPBE)", "signs": "agree"}, "entrance": "PET-MAD pressed the molecule through the layer onto the slab and lifted it off in several ways, and DFT relaxed only the highest point of the lowest one or two, with the height of its centre held and springs that keep its bonds from stretching far, which can raise it. A point whose layer then moved by over 0.8 Å is passed over, so the easiest way in may be lower. It lay 2.5 Å from the slab, and at -0.24 eV against the free molecule in rev-vdW-DF2. So no clear barrier over the gas was seen, but the potential may hide one further in. In rev-vdW-DF2 it takes 1.0 eV/Å to hold it there, so it's on a steep slope, and the top lies elsewhere.", "rates": {"about": "By transition-state theory, at kT/h over the highest in free energy of the top and the two sides, with no tunnelling, diffusion or count of equivalent paths. Where two fragments meet, a constant is per site, and is to be multiplied by both coverages. The adsorbate's atoms vibrate harmonically on a rigid slab, with imaginary modes and those under 50 cm⁻¹ raised to that, which understates the entropy of what is loosely bound. They leave out the layer's own vibrations and the entropy of its arrangements. The products apart have no energy here, so no rise to them is counted.", "°C": [200, 300, 400], "forward": {"rev-vdW-DF2_zero_point_change_to_the_top_eV": -0.03, "rev-vdW-DF2_prefactor_over_the_top_at_300_°C_per_s": "7.2e+12", "log10_rate_constant_per_s": {"rev-vdW-DF2": [8.5, 9.3, 9.9], "r²SCAN+rVV10": [9.4, 10.1, 10.5], "optB88-vdW": [8.9, 9.7, 10.2], "RPBE": [7.6, 8.6, 9.3], "range": [1.8, 1.5, 1.2], "range_without_RPBE": [0.9, 0.8, 0.6]}}, "from_the_gas": {"about": "Of an ideal gas that is trapped at every collision, and then either leaves or takes this step, on 15 sites a nm². It assumes a free way to where the path begins, which may be a ready hole in the layer, so the real chance may be orders of magnitude lower.", "collisions_per_site_and_s_at_10_Pa": [6300.0, 5700.0, 5300.0], "log10_chance_per_collision_if_the_way_in_is_free": {"rev-vdW-DF2": [0.0, 0.0, 0.0], "r²SCAN+rVV10": [0.0, 0.0, 0.0], "optB88-vdW": [0.0, 0.0, 0.0], "RPBE": [0.0, 0.0, 0.0], "range": [0.0, 0.0, 0.0], "range_without_RPBE": [0.0, 0.0, 0.0]}}}, "in_rev-vdW-DF2": {"apart": {"MoO2F2*": "Mo to 4 Mo; O to 3 Mo (×2)"}, "along_the_path": {"before": {"eV_against_the_top_on_the_structures_mesh": -0.15, "parting_Mo1–F3_Å": 2.04, "bonded": "Mo to 3 Mo; F to 1 Mo; O to 2 Mo; O to 3 Mo"}, "top": {"eV_against_the_top_on_the_structures_mesh": 0.0, "parting_Mo1–F3_Å": 2.56, "bonded": "Mo to 3 Mo; F to 2 Mo; O to 2 Mo; O to 3 Mo"}, "after": {"eV_against_the_top_on_the_structures_mesh": -0.01, "parting_Mo1–F3_Å": 2.91, "bonded": "Mo to 3 Mo; F to 2 Mo; O to 2 Mo; O to 3 Mo"}}, "at_the_top": {"bonds_to_the_slab_Å": {"Mo1–Mo(s)": [2.51, 2.59, 2.86], "F3–Mo(s)": [2.16, 2.26], "O4–Mo(s)": [2.07, 2.18], "O5–Mo(s)": [2.11, 2.14, 2.31]}, "own_bonds_Å": {"Mo1–F2": 1.88, "Mo1–F3": 2.56, "Mo1–O4": 1.91, "Mo1–O5": 2.04}, "bader_charge_e": -1.98, "bader_charges_e": {"Mo1": 1.46, "F2": -0.62, "F3": -0.71, "O4": -1.04, "O5": -1.08}, "work_function_eV": {"the_layer_alone": 4.84, "with_it": 5.16}, "wavenumbers_cm-1": "52i 87 88 130 145 190 213 262 329 356 366 389 487 574 642", "to_the_nearest_spectators_Å": ["F3–H(l) 2.34", "O4–H(l) 2.37", "O4–H(l) 2.80"], "structure_Å": "Mo1 0.00 0.00 2.02; F2 1.15 0.39 3.45; F3 -0.05 2.55 1.77; O4 -1.87 0.22 1.66; O5 -0.29 -1.94 1.44; Mo(s) -1.65 -1.19 0.01; Mo(s) 1.13 -1.21 0.02; Mo(s) 0.36 1.42 -0.02; Mo(s) -0.70 3.89 0.06; Mo(s) -2.57 1.31 0.04; Mo(s) -0.64 -3.74 0.04; H(l) -2.25 2.99 1.10; H(l) -4.16 0.35 1.11; H(l) -3.16 -2.19 1.10"}}, "doubts": ["Some of these results are doubtful; see the notes after them."], "notes_on_the_results": {"doubts": ["On PET-MAD 37 of 112 starts of MoO2F2* on the clean face broke up, so it may split as it lands. Its state is only the lowest that stayed whole."]}, "run_times": ["a search for a fragment's layers with the learned potential PET-MAD (90 atoms): 822 s on 16 vCPUs (AMD EPYC).", "anneals by molecular dynamics, and relaxations with a learned potential, and not DFT (76 atoms): 95 s on one shared H100.", "relaxations with a learned potential, and not DFT (76 atoms): 1 s on one shared H100.", "rev-vdW-DF2 relaxation of a slab in our DFT code, 4 runs (76 atoms): 32 to 35 s each on 16 vCPUs (AMD EPYC).", "rev-vdW-DF2 single point on a slab in our DFT code, with a search for lower electronic states, 3 runs (76 to 81 atoms): 19 to 672 s each on 16 vCPUs (AMD EPYC, Intel Xeon).", "a search for a fragment's poses with the learned potential PET-MAD (69 atoms): 888 s on 16 vCPUs (AMD EPYC).", "a search for a step's saddles with the learned potential PET-MAD, 2 runs (69 to 81 atoms): 640 to 1,338 s each on 16 vCPUs (AMD EPYC, Intel Xeon).", "a search for a fragment's poses among spectators with the learned potential PET-MAD (81 atoms): 584 s on 16 vCPUs (AMD EPYC).", "rev-vdW-DF2 search for a saddle and its ends in our DFT code, with the learned potential PET-MAD choosing the steps (81 atoms): 481 s on 16 vCPUs (AMD EPYC).", "r²SCAN+rVV10 single point on a slab in our DFT code, with a search for lower electronic states, 2 runs (76 to 81 atoms): 179 to 212 s each on 16 vCPUs (AMD EPYC).", "optB88-vdW single point on a slab in our DFT code, with a search for lower electronic states, 2 runs (76 to 81 atoms): 38 to 66 s each on 16 vCPUs (AMD EPYC).", "RPBE single point on a slab in our DFT code, with a search for lower electronic states, 2 runs (76 to 81 atoms): 43 to 48 s each on 16 vCPUs (AMD EPYC).", "rev-vdW-DF2 force constants of an adsorbate by finite differences in our DFT code (81 atoms): 1,854 s on 16 vCPUs (Intel Xeon)."]}